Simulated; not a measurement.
{"step": "Mo(EtCp)* + H* → Mo* + EtCpH*", "abbreviations": {"EtCpH": "1-ethylcyclopentadiene, C7H10", "EtCp": "ethylcyclopentadienyl, C7H9"}, "face": "Mo(110)", "about": "Part of a network of reactions for the thermal atomic layer deposition of Mo on itself. The slab was cut from the crystal at rev-vdW-DF2's lattice (a = 3.149 Å), and is 6.7 Å thick, with its lowest 50% of atoms held. In rev-vdW-DF2's tests of this slab with Cl, CO and an adatom, a finer k-mesh than the energies' moved an energy of adsorption by up to 0.03 eV (1.5%), a wider cell (where the site was the same) by 0.02 eV (0.8%), and more held layers by 0.02 eV (0.9%), where the percentages are of those energies' mean size. ", "method": "Plane-wave PAW DFT in our DFT code. rev-vdW-DF2 made the structures and vibrations, from starts that learned potentials proposed, and r²SCAN+rVV10, optB88-vdW and RPBE are single points on those structures. optB88-vdW is close kin to rev-vdW-DF2, so their agreement shows little, and RPBE has no dispersion, so it binds large fragments too weakly. A star marks what is adsorbed. Each fragment is alone in its cell on a clean face, where a film that grows is crowded and rough. Energies are electronic, with no zero-point energy unless they say so. The slab is Mo64, with its lowest 32 atoms held, in a cell of 1.12 nm² by 25 Å, with a dipole correction. Its k-mesh is 2×2 shifted for structures and 3×3 for energies, which are extrapolated from a Gaussian smearing of 0.2 eV. Each energy had a search for lower electronic states. rev-vdW-DF2's also tested for a magnet, and the other methods have spin only where it found one. Wavenumbers are with the slab held still, so by the reduced mass the stretch of a bond to one of its atoms is too low, by up to about half where that atom is much the lighter. Reactants and products are each at their lowest found, and apart, from runs that aren't among those timed here. Atoms count as bonded within 1.22 times the sum of their covalent radii plus 0.1 Å, and hollows of different stacking aren't told apart.", "search": "The learned potential PET-MAD began 64 scans, and refined the lowest. Another learned potential climbed from 32 copies of the lowest tops. DFT tried 1 of the lowest paths, and a lower one may exist. Moves between sites and conformers are taken to be faster than the step. One calculator jumped between all these structures, which is the likely cause of any warning on its trajectory's energy.", "known_errors": ["Against 15 barriers of small molecules on Ru, Rh, Ir and NiAl, derived from measurements (three are those of functionals that match molecular beams, one of them RPBE), the mean absolute error was 0.41 eV (46% of the mean size) in rev-vdW-DF2, 0.50 (55%) in r²SCAN+rVV10, 0.35 (39%) in optB88-vdW and 0.16 (18%) in RPBE. On average rev-vdW-DF2 put the 7 from the gas 0.56 eV (77%) too low, the 5 splittings on the surface 0.29 eV (31%) too low and the 3 recombinations 0.28 eV (22%) too high. In rev-vdW-DF2, 29 differences between them of over 0.2 eV (0.87 on average) were 58% off, and 86% had the right sign. So rev-vdW-DF2 missed our pass mark (0.2 eV and 25%, with differences under 50% off and 85% right in sign). RPBE met it. Trends between faces are barely tested. No measured case had a halogen, a precursor or a large ligand, or was on Mo or a silicide.", "In all 26 whole reactions that were checked against tabulated enthalpies (of metal halides, carbonyls and RuO₄), all four methods put the way from the gaseous precursor to the film too far uphill, by a mean 1.6 to 1.9 eV a molecule (47% to 57% of the mean size). Their spread doesn't show this error, and how it's shared among the steps is unknown.", "A random 162 steps were searched again on PET-MAD alone, about three times as hard and from another seed. In rev-vdW-DF2 its top was over 0.1 eV lower (about 14% of a typical barrier) in 24, and that much higher in 11. Only 10 of the lower ones were converged saddles that lead to the products, and those were at most 0.5 eV lower.", "As a test of the program alone, VASP made r²SCAN+rVV10 single points on the same structures for 1099 steps of smaller fragments without spin. Its barriers differed from our DFT code's by a mean 0.004 eV (0.6% of their mean size), and by at most 0.03."], "outcome": "The top is a saddle that was converged on DFT's forces, with a negative curvature along its mode. DFT relaxations from its two sides gave the structures before and after it. Those could stop at 0.05 eV/Å, so either may be a shelf and no true minimum. It's the highest point of a path of several stages, not all of which DFT followed.", "top_above_the_reactants_eV": {"r²SCAN+rVV10": 2.02, "optB88-vdW": 1.74, "RPBE": 1.7}, "reaction_energy_eV": {"rev-vdW-DF2": 0.68, "r²SCAN+rVV10": 0.77, "optB88-vdW": 0.59, "RPBE": 0.48, "range": "0.29 eV, 46% of their mean size (0.18 eV without RPBE)", "signs": "agree"}, "rates": {"about": "By transition-state theory, at kT/h over the highest in free energy of the top and the two sides, with no tunnelling, diffusion or count of equivalent paths. Where two fragments meet, a constant is per site, and is to be multiplied by both coverages. The adsorbate's atoms vibrate harmonically on a rigid slab, with imaginary modes and those under 50 cm⁻¹ raised to that, which understates the entropy of what is loosely bound.", "°C": [200, 300, 400], "forward": {"rev-vdW-DF2_zero_point_change_to_the_top_eV": 0.11, "rev-vdW-DF2_prefactor_over_the_top_at_300_°C_per_s": "8.7e+12", "log10_rate_constant_per_s": {"rev-vdW-DF2": [-8.2, -4.5, -1.9], "r²SCAN+rVV10": [-9.7, -5.8, -3.0], "optB88-vdW": [-6.8, -3.4, -0.9], "RPBE": [-6.4, -3.0, -0.7], "range": [3.3, 2.8, 2.3], "range_without_RPBE": [2.9, 2.4, 2.1]}}, "backward": {"rev-vdW-DF2_zero_point_change_to_the_top_eV": -0.06, "rev-vdW-DF2_prefactor_over_the_top_at_300_°C_per_s": "8.2e+12", "log10_rate_constant_per_s": {"rev-vdW-DF2": [0.8, 2.9, 4.4], "r²SCAN+rVV10": [0.2, 2.4, 4.0], "optB88-vdW": [1.2, 3.2, 4.7], "RPBE": [0.5, 2.7, 4.2], "range": [1.0, 0.8, 0.7], "range_without_RPBE": [1.0, 0.8, 0.7]}}}, "in_rev-vdW-DF2": {"apart": {"Mo(EtCp)*": "Mo to 4 Mo; H to 1 Mo; C to 1 Mo (×3); C to 3 Mo; C to 2 Mo", "H*": "H to 3 Mo", "Mo*": "Mo to 4 Mo", "EtCpH*": "C to 1 Mo (×3); C to 2 Mo (×2); H to 1 Mo"}, "along_the_path": {"before": {"eV_against_the_top_on_the_structures_mesh": -0.71, "parting_Mo1–C14_Å": 2.31, "forming_C10–H18_Å": 1.16, "bonded": "Mo to 4 Mo; C to 1 Mo (×2); C to 2 Mo (×3); H to 1 Mo"}, "top": {"eV_against_the_top_on_the_structures_mesh": 0.0, "parting_Mo1–C14_Å": 2.89, "forming_C10–H18_Å": 1.1, "bonded": "Mo to 4 Mo; C to 1 Mo (×3); C to 2 Mo"}, "after": {"eV_against_the_top_on_the_structures_mesh": -0.54, "parting_Mo1–C14_Å": 3.6, "forming_C10–H18_Å": 1.11, "bonded": "Mo to 4 Mo; C to 1 Mo (×3); C to 2 Mo"}}, "at_the_top": {"bonds_to_the_slab_Å": {"Mo1–Mo(s)": [2.43, 2.43, 2.56, 3.03], "C9–Mo(s)": [2.21], "C12–Mo(s)": [2.26], "C14–Mo(s)": [2.18], "C16–Mo(s)": [2.53, 2.61]}, "own_bonds_Å": {"C2–C6": 1.52, "C6–C9": 1.52, "C9–C10": 1.53, "C10–C12": 1.54, "C12–C14": 1.5, "Mo1–C16": 2.59, "C9–C16": 1.51, "C14–C16": 1.5}, "bader_charge_e": -1.09, "bader_charges_e": {"Mo1": 0.06, "C2": 0.02, "C6": 0.05, "C9": -0.21, "C10": 0.03, "C12": -0.26, "C14": -0.26, "C16": -0.35}, "work_function_eV": {"clean": 4.84, "with_it": 4.06}, "d_band_centre_of_the_bonded_atoms_when_clean_eV": -0.21, "largest_move_of_a_slab_atom_Å": 0.21, "wavenumbers_cm-1": "109i 68 77 88 113 127 136 191 213 227 249 268 361 406 454 526 584 653 687 735 771 833 882 895 911 939 950 991 1013 1034 1089 1098 1128 1157 1205 1211 1233 1261 1293 1336 1381 1402 1414 1426 2652 2761 2768 2822 2848 2912 2929 2961 2967 3016", "structure_Å": "Mo1 0.00 0.00 1.80; C2 -0.94 -5.97 3.33; H3 -1.01 -6.50 2.36; H4 -1.84 -6.22 3.91; H5 -0.06 -6.39 3.84; C6 -0.81 -4.46 3.14; H7 -1.74 -4.07 2.67; H8 -0.75 -3.99 4.14; C9 0.41 -4.01 2.34; C10 1.78 -4.41 2.87; H11 1.80 -4.29 3.99; C12 2.71 -3.38 2.23; H13 3.72 -3.31 2.67; C14 1.94 -2.09 2.29; H15 2.18 -1.38 3.10; C16 0.51 -2.52 2.13; H17 -0.28 -1.98 2.72; H18 2.04 -5.46 2.66; Mo(s) -0.66 -1.52 0.03; Mo(s) -1.56 1.10 0.09; Mo(s) 2.11 -1.48 0.20; Mo(s) 1.22 1.10 0.01; Mo(s) 0.24 -4.06 0.14; Mo(s) 3.06 -4.07 0.10"}}, "notes_on_the_results": {"doubts": ["Mo(EtCp)* has a ring that lies on the slab, and holds its Mo by only one carbon, so it's well on the way to splitting."]}, "run_times": ["a search for a fragment's poses with the learned potential PET-MAD (81 atoms): 628 s on 16 vCPUs (Intel Xeon).", "a search for a step's saddles with the learned potential PET-MAD (82 atoms): 1,544 s on 16 vCPUs (AMD EPYC).", "rev-vdW-DF2 search for a saddle and its ends in our DFT code, with the learned potential PET-MAD choosing the steps (82 atoms): 4,319 s on 16 vCPUs (AMD EPYC).", "rev-vdW-DF2 relaxation of a slab in our DFT code (64 atoms): 29 s on 16 vCPUs (AMD EPYC).", "rev-vdW-DF2 single point on a slab in our DFT code, with a search for lower electronic states, 3 runs (64 to 82 atoms): 20 to 332 s each on 16 vCPUs (AMD EPYC).", "r²SCAN+rVV10 single point on a slab in our DFT code, with a search for lower electronic states, 2 runs (64 to 82 atoms): 166 to 244 s each on 16 vCPUs (AMD EPYC, Intel Xeon).", "optB88-vdW single point on a slab in our DFT code, with a search for lower electronic states, 2 runs (64 to 82 atoms): 41 to 127 s each on 16 vCPUs (AMD EPYC, Intel Xeon).", "RPBE single point on a slab in our DFT code, with a search for lower electronic states, 2 runs (64 to 82 atoms): 43 to 45 s each on 16 vCPUs (AMD EPYC).", "searches for saddles and their ends with a learned potential, and not DFT (82 atoms): 44 s on one shared H100.", "rev-vdW-DF2 force constants of an adsorbate by finite differences in our DFT code, 3 runs (82 atoms): 553 to 1,311 s each on 16 vCPUs (AMD EPYC, Intel Xeon)."]}